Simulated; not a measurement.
{"fragment": "PhMe", "formula": "C7H8", "abbreviations": {"PhMe": "toluene, C7H8"}, "face": "Mo(110)", "about": "Part of a network of reactions for the thermal atomic layer deposition of Mo on itself. The slab was cut from the crystal at rev-vdW-DF2's lattice (a = 3.149 Å), and is 6.7 Å thick, with its lowest 50% of atoms held. In rev-vdW-DF2's tests of this slab with Cl, CO and an adatom, a finer k-mesh than the energies' moved an energy of adsorption by up to 0.03 eV (1.5%), a wider cell (where the site was the same) by 0.02 eV (0.8%), and more held layers by 0.02 eV (0.9%), where the percentages are of those energies' mean size. ", "method": "Plane-wave PAW DFT. rev-vdW-DF2 made the structures and vibrations, from starts that learned potentials proposed, and r²SCAN+rVV10, optB88-vdW and RPBE are single points on those structures. optB88-vdW is close kin to rev-vdW-DF2, so their agreement shows little, and RPBE has no dispersion, so it binds large fragments too weakly. A star marks what is adsorbed. Each fragment is alone in its cell on a clean face, where a film that grows is crowded and rough. Energies are electronic, with no zero-point energy unless they say so. The slab is Mo64, with its lowest 32 atoms held, in a cell of 1.12 nm² by 25 Å, with a dipole correction. Its k-mesh is 2×2 shifted for structures and 3×3 for energies, which are extrapolated from a Gaussian smearing of 0.2 eV. Each energy had a search for lower electronic states. rev-vdW-DF2's also tested for a magnet, and the other methods have spin only where it found one. Free molecules and solids were relaxed in rev-vdW-DF2 too, in cells and meshes of their own, and each method has one cutoff for them and the slab. Atoms count as bonded within 1.22 times the sum of their covalent radii plus 0.1 Å, and hollows of different stacking aren't told apart. Wavenumbers are with the slab held still, so by the reduced mass the stretch of a bond to one of its atoms is too low, by up to about half where that atom is much the lighter.", "search": "The learned potential PET-MAD relaxed 64 starts, which were made by docking it at random sites. It then tried 32 changes to the lowest. Another learned potential relaxed 96 more starts. DFT relaxed 5 of the proposed structures.", "known_errors": ["Against 9 binding energies of H, O and small molecules on Ru, Rh and Ir, derived from measurements, the mean absolute error was 0.33 eV (29% of the mean size) in rev-vdW-DF2, 0.49 (43%) in r²SCAN+rVV10, 0.33 (29%) in optB88-vdW and 0.29 (25%) in RPBE. In rev-vdW-DF2, all of them were too strong. RPBE's error is mostly that of NH₃ and two alkanes, which it binds too weakly or not at all. In rev-vdW-DF2, 7 differences between them of over 0.2 eV (0.61 on average) were 25% off, and 100% had the right sign. So rev-vdW-DF2 missed our pass mark (0.2 eV and 25%, with differences under 50% off and 85% right in sign). Trends between faces are barely tested. No measured case had a halogen, a precursor or a large ligand, or was on Mo or a compound.", "A random 75 early fragments were searched again, about three times as hard and from another seed. In rev-vdW-DF2 that found a state over 0.1 eV lower (3% of a mean formation energy) in 6 of them, by at most 0.8 eV. The larger ones among them had had about 50 to 65 starts on PET-MAD, where later ones have 112."], "first_starts_that_became_something_else_on_PET-MAD": {"cyclo[C(CH3)CCHCHCHCH]* + H*": 2, "cyclo[C(CH3)CHCHCCHCH]* + H*": 1, "cyclo[C(CH3)CHCCCHCH]* + 2 H*": 1}, "adsorption_energy_eV": {"reaction": "PhMe(g) → PhMe*", "rev-vdW-DF2": -2.58, "r²SCAN+rVV10": -2.87, "optB88-vdW": -2.39, "RPBE": -0.81, "range": "2.06 eV, 95% of their mean size (0.48 eV without RPBE)", "signs": "agree"}, "formation_energy_eV": {"reaction": "7 CH4(g) → PhMe* + 10 H2(g)", "rev-vdW-DF2": 4.3, "r²SCAN+rVV10": 4.99, "optB88-vdW": 4.41, "RPBE": 6.87, "range": "2.57 eV, 50% of their mean size (0.69 eV without RPBE)", "signs": "agree"}, "desorption": {"about": "Whole, by detailed balance with an ideal gas, assuming that every collision sticks with no barrier, on 15 sites a nm². It may react sooner. The adsorbate's atoms vibrate harmonically on a rigid slab, with imaginary modes and those under 50 cm⁻¹ raised to that, which understates the entropy of what is loosely bound.", "°C": [200, 300, 400], "rev-vdW-DF2_zero_point_change_on_adsorbing_eV": -0.1, "free_energy_of_adsorption_at_10_Pa_eV": {"rev-vdW-DF2": [-1.25, -0.96, -0.68], "r²SCAN+rVV10": [-1.54, -1.25, -0.97], "optB88-vdW": [-1.07, -0.78, -0.49], "RPBE": [0.51, 0.8, 1.09]}, "log10_rate_constant_per_s": {"rev-vdW-DF2": [-9.4, -4.6, -1.2], "r²SCAN+rVV10": [-12.5, -7.1, -3.4], "optB88-vdW": [-7.5, -3.0, 0.1], "RPBE": [9.4, 10.9, 12.0], "range": [21.9, 18.0, 15.4], "range_without_RPBE": [5.0, 4.1, 3.5]}}, "in_rev-vdW-DF2": {"bonded": "C to 1 Mo (×3); C to 2 Mo (×2); C to 3 Mo", "bonds_to_the_slab_Å": {"C5–Mo(s)": [2.18], "C6–Mo(s)": [2.52, 2.6], "C8–Mo(s)": [2.21], "C10–Mo(s)": [2.48, 2.63, 2.64], "C12–Mo(s)": [2.21], "C14–Mo(s)": [2.52, 2.6]}, "own_bonds_Å": {"C1–C5": 1.51, "C5–C6": 1.47, "C6–C8": 1.44, "C8–C10": 1.46, "C10–C12": 1.46, "C5–C14": 1.47, "C12–C14": 1.44}, "bader_charge_e": -0.97, "bader_charges_e": {"C1": 0.04, "C5": -0.16, "C6": -0.19, "C8": -0.18, "C10": -0.25, "C12": -0.18, "C14": -0.2}, "work_function_eV": {"clean": 4.84, "with_it": 4.11}, "d_band_centre_of_the_bonded_atoms_when_clean_eV": -0.21, "largest_move_of_a_slab_atom_Å": 0.15, "wavenumbers_cm-1": "77 114 125 169 221 237 248 269 331 466 488 504 541 597 656 685 713 841 855 863 908 909 959 1002 1007 1070 1080 1121 1225 1260 1311 1332 1339 1352 1394 1408 1429 2810 2884 2950 2974 2984 2985 3069 3070", "poses_and_their_eV_above_it_on_the_structures_mesh": [["C to 1 Mo (×3); C to 2 Mo (×2); C to 3 Mo", 0.0], ["C to 1 Mo (×3); C to 3 Mo; C to 2 Mo (×2)", 0.0], ["C to 1 Mo (×4); C to 3 Mo; C to 2 Mo", 0.0]], "structure_Å": "C1 0.00 0.00 3.19; H2 -1.02 -0.37 3.01; H3 0.00 1.09 3.00; H4 0.23 -0.16 4.26; C5 1.00 -0.71 2.32; C6 0.92 -2.18 2.22; H7 -0.02 -2.62 2.57; C8 2.09 -3.02 2.26; H9 2.03 -4.00 2.73; C10 3.38 -2.39 2.02; H11 4.27 -3.02 2.28; C12 3.54 -0.97 2.26; H13 4.45 -0.58 2.72; C14 2.36 -0.15 2.21; H15 2.46 0.89 2.55; Mo(s) 0.85 -0.62 0.14; Mo(s) 1.78 -3.19 0.07; Mo(s) 4.58 -3.25 0.02; Mo(s) 3.58 -0.64 0.07"}, "run_times": ["a search for a fragment's poses with the learned potential PET-MAD (79 atoms): 188 s on 16 vCPUs (AMD EPYC).", "relaxations with a learned potential, and not DFT (79 atoms): 17 s on one shared H100.", "rev-vdW-DF2 relaxation of a slab, 6 runs (64 to 79 atoms): 29 to 229 s each on 16 vCPUs (AMD EPYC).", "rev-vdW-DF2 single point on a slab, with a search for lower electronic states, 3 runs (64 to 79 atoms): 20 to 427 s each on 16 vCPUs (AMD EPYC).", "r²SCAN+rVV10 single point on a slab, with a search for lower electronic states, 2 runs (64 to 79 atoms): 166 to 308 s each on 16 vCPUs (AMD EPYC).", "optB88-vdW single point on a slab, with a search for lower electronic states, 2 runs (64 to 79 atoms): 41 to 77 s each on 16 vCPUs (AMD EPYC).", "RPBE single point on a slab, with a search for lower electronic states, 2 runs (64 to 79 atoms): 45 to 59 s each on 16 vCPUs (AMD EPYC).", "rev-vdW-DF2 force constants of an adsorbate by finite differences in the DFT code, 3 runs (79 atoms): 634 to 689 s each on 16 vCPUs (AMD EPYC)."]}